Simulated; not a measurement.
{"formula": "HfZr5Ga3", "space_group": "P6_3/mcm", "property": "plasma frequency and Fermi velocity", "method": {"name": "r²SCAN", "program": "The DFT code and BoltzTraP2 26.3.1", "known_error": "In our tests on 28 metals, its plasma frequencies missed the measured ones by 13% in the median and were mostly too high, most of all in the magnets Fe and FeSn, at 1.7 and 2.6 times the measured."}, "notes": ["BoltzTraP2 interpolated the bands from 360 irreducible k-points. The sums over the Fermi surface are at 300 K, without spin–orbit coupling. The plasma frequency is Drude's, unscreened. All electrons are taken to have one mean free path λ, which isn't calculated. Correlations that make electrons heavier are left out."], "values": {"plasma_frequency_eV": 3.83, "rms_fermi_velocity_1e5_m_per_s": 3.52, "resistivity_times_mean_free_path_1e-16_ohm_m2": 12.8, "lowest_plasma_frequency_eV": 2.91, "highest_plasma_frequency_eV": 5.2, "resistivity_times_mean_free_path_along_best_axis_1e-16_ohm_m2": 7.31, "resistivity_times_mean_free_path_along_worst_axis_1e-16_ohm_m2": 20.4}, "structure": {"cell": {"a": 8.4, "c": 5.846}, "sites": [["Hf", "2b", 0, 0, 0], ["Zr", "4d", "1/3", "2/3", 0], ["Zr", "6g", 0.333, 0, 0.25], ["Ga", "6g", 0.6673, 0, 0.25]], "relaxed_in": "r²SCAN", "starting_structure": "a calculated one from the Alexandria database"}, "ground_state": {"method": "r²SCAN", "program": "dft", "energy_above_hull_meV_per_atom": 54, "magnetic_order": "none"}, "notes_on_the_results": {"notes": ["The plasma frequency is 2.91 eV in the ab plane and 5.20 along c, with a root mean square of 3.83. On their own k-mesh, these sums have 0.90 states per eV and atom at the Fermi level.", "The resistivity times λ is 20.4 × 10⁻¹⁶ Ω m² in the ab plane and 7.31 along c, with a harmonic mean of 12.8."]}, "run_times": {"this_property": ["r²SCAN single point with band energies, 7 runs (18 atoms, 175 k-points): from 7 s (bands at 35 k-points) to 81 s (bands at 320 k-points) on 16 vCPUs, summing to 4.4 min.", "BoltzTraP2, band interpolation and Boltzmann transport, 4 runs (18 atoms, 12 bands): from 3 s (35 irreducible k-points) to 5 s (360 irreducible k-points) on 4 vCPUs (AMD EPYC), summing to 14 s.", "Together these used 72 vCPU-minutes."]}}